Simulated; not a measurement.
{"formula": "Ba3ZnIrO6", "space_group": "C2/c", "property": "dielectric response", "method": {"name": "PBEsol+U (U = 2.5 eV on Ir) perturbation theory, at 0 K, in its magnetic order", "program": "dft", "known_error": "In our tests of PBEsol on magnetic insulators, nearly all with a U, the electronic permittivity was typically 17% above the measured one (17 crystals, whose mean errors ran from 5 to 40%), and the static one typically 15% off, mostly too high, and at worst by about 43% (19, many measured at room temperature), but no tested crystal had a moment on a 4d or 5d metal."}, "notes": ["The indices and the reflectance, at normal incidence, hold well below the gap and above the vibrations, and the polarisability is by Clausius and Mossotti's relation. A single permittivity is a mean over directions, and the single index and the reflectance follow from the mean electronic permittivity. The principal indices are listed lowest first, and the birefringence is their spread.", "Tensors have x along a and y in the plane of a and b, and a Born tensor is that of the atom at its site's listed position, with a row for each direction of the field. An element's sites are numbered in the structure's order.", "The listed frequencies are harmonic, at Γ and transverse, with each degenerate set given once. Stability away from Γ wasn't calculated.", "The values leave out spin–orbit coupling.", "The remaining notes are on the crystal's structure and ground state.", "The magnetic orders were compared without spin–orbit coupling, which is strong on Ir, and can change which is lowest.", "r²SCAN can choose the wrong magnetic order, or give one to a crystal that really has none."], "caution": "Some of these results are doubtful; see the notes after them.", "structure": {"cell": {"a": 9.39, "b": 10.051, "c": 7.258, "beta": 93.29}, "sites": [["Ba", "4e", 0, 0.1159, 0.25], ["Ba", "8f", 0.1812, 0.4338, 0.3951], ["Zn", "4e", 0, 0.7593, 0.25], ["Ir", "4c", 0.25, 0.25, 0], ["O", "8f", 0.0725, 0.3458, 0.0619], ["O", "8f", 0.1213, 0.0985, 0.9094], ["O", "8f", 0.2012, 0.3141, 0.7306]], "relaxed_in": "r²SCAN", "starting_structure": "a guess, made by putting other elements into another crystal's structure, and relaxing or resizing it with learned potentials"}, "values": {"static_permittivity": 18.1, "electronic_permittivity": 6.09, "ionic_permittivity": 12.0, "refractive_index": 2.47, "principal_refractive_indices": [2.295, 2.353, 2.73], "birefringence": 0.436, "reflectance_below_the_gap": 0.179, "electronic_polarisability_Å3_per_formula_unit": 25.0, "static_permittivity_tensor": [[17.1, 0, 2.2], [0, 16.7, 0], [2.2, 0, 20.4]], "electronic_permittivity_tensor": [[6.75, 0, 1.02], [0, 5.54, 0], [1.02, 0, 5.97]], "born_charges_e": [{"site": "Ba1", "mean": 3.0, "tensor": [[3.11, 0, -0.59], [0, 3.17, 0], [-0.53, 0, 2.71]]}, {"site": "Ba2", "mean": 2.98, "tensor": [[2.65, 0.31, -0.18], [0.4, 3.27, 0.45], [-0.17, 0.28, 3.01]]}, {"site": "Zn", "mean": 1.99, "tensor": [[2.65, 0, 1.16], [0, 1.34, 0], [1.02, 0, 1.98]]}, {"site": "Ir", "mean": 2.82, "tensor": [[3.72, -0.3, 0.27], [-0.3, 2.46, 0.79], [0.48, 0.88, 2.28]]}, {"site": "O1", "mean": -2.49, "tensor": [[-3.33, 0.72, 0.33], [0.76, -2.21, -0.28], [0.31, -0.39, -1.94]]}, {"site": "O2", "mean": -2.3, "tensor": [[-2.32, -0.59, -0.35], [-0.63, -2.76, -0.34], [-0.54, -0.43, -1.81]]}, {"site": "O3", "mean": -2.09, "tensor": [[-1.75, 0.04, -0.21], [-0.1, -1.78, 0.44], [-0.08, 0.51, -2.75]]}], "infrared_active_frequencies_cm-1": [72, 85, 88, 92, 106, 107, 115, 121, 128, 138, 138, 147, 154, 165, 219, 262, 263, 281, 295, 318, 324, 335, 360, 366, 366, 422, 455, 472, 474, 480, 511, 523, 552], "permittivity_that_each_adds": [0.72, 0.19, 0.03, 0.23, 0.77, 0.35, 1.01, 0.2, 0.58, 0.63, 1.8, 0.41, 0.77, 0.03, 1.06, 0.03, 0.11, 0.0, 0.15, 0.14, 0.28, 0.3, 0.02, 0.09, 0.31, 0.49, 0.08, 0.0, 0.24, 0.04, 0.22, 0.59, 0.12], "other_optical_frequencies_cm-1": [61, 72, 81, 88, 99, 101, 108, 123, 127, 135, 144, 151, 170, 176, 197, 214, 238, 253, 271, 321, 325, 348, 392, 426, 443, 444, 526, 536, 597, 620], "highest_polar_longitudinal_frequency_cm-1": 613}, "ground_state": {"method": "r²SCAN", "program": "dft", "energy_above_hull_meV_per_atom": 0, "magnetic_order": "ferromagnetic", "kind_of_order_is_decided_in_this_method": false}, "notes_on_the_results": {"notes": ["Those differ slightly, which adds to the error of any difference between the runs, and can by itself fail a check.", "In r²SCAN the gap is under 0.3 eV, so the crystal was relaxed again in PBEsol+U, with a U of 2.5 eV on Ir. These results are for that crystal, and the structure that is given is the one from which it began. The new cell is 2.5% smaller, and its gap on the k-mesh is 0.35 eV.", "The k-mesh may be coarse for the vibrations. It wasn't refined further, since a small error in their forces would change the static permittivity by under 4%.", "The least direct gap is only 0.51 eV in PBEsol+U, whose gaps are usually too narrow, so the electronic permittivity and the figures that grow with it may be too large. In our tests r²SCAN's ε∞ was 7% above measurement in GaAs, but 29% in Cu₂O, whose band edge has d states.", "Of the 12.0 that the ions add to the mean permittivity, 1.80 comes from the vibration at 138 cm⁻¹ (kinetic energy 46% Ba, 30% Ir, 12% O and 11% Zn), 1.06 from that at 219 cm⁻¹ (58% Zn, 21% O and 19% Ir) and 1.01 from that at 115 cm⁻¹ (42% Ir, 27% Ba, 18% Zn and 13% O). The lowest vibration that adds 0.1 or more is at 72 cm⁻¹ (50% Zn, 31% Ba and 14% Ir), and adds 0.72. The polar vibrations' mean frequency, weighted by what each adds and taken over inverse squares, is 136 cm⁻¹.", "The lowest optical vibration's kinetic energy is 54% Zn and 37% Ba, and the highest one's 100% O.", "With so narrow a gap the electronic permittivity can be far off.", "The structure's symmetry forbids piezoelectricity.", "The remaining notes are on the crystal's structure and ground state.", "The crystal's relaxation began in space group R-3c with 22 atoms in the primitive cell, and didn't keep that symmetry.", "The magnetic order is undecided, since the lowest states are too close to rank with confidence.", "Without a U, the gap in r²SCAN of a compound with moments on an open d shell can be several times too narrow."]}, "run_times": {"this_property": ["PBEsol+U single point, 9 runs (22 atoms, spin-polarised): from 12 s (16 k-points, light settings) to 38 s (32 k-points) on 4 vCPUs, summing to 3.1 min.", "PBEsol+U single point (22 atoms, 128 k-points, spin-polarised): 19 s on 16 vCPUs (AMD EPYC).", "PBEsol+U search for the lowest filling of the orbitals, 2 runs (22 atoms, 8 k-points, spin-polarised, light settings): 19 to 65 s each on 4 vCPUs.", "PBEsol+U relaxation (22 atoms, 54 k-points, spin-polarised, 7 steps): 25 s on 16 vCPUs (AMD EPYC).", "PBEsol+U single point (22 atoms, 16 k-points, spin-polarised, light settings): 49 s on 4 vCPUs (Intel Xeon).", "PBEsol+U single point with band energies, 3 runs (22 atoms, 128 k-points, spin-polarised): from 14 s (bands at 35 k-points) to 38 s (bands at 130 k-points) on 16 vCPUs (AMD EPYC), summing to 79 s.", "PBEsol+U DFPT Γ-point phonons, permittivity and Born charges with their ground state (22 atoms, 128 k-points, further k-points of its own for the field's response, spin-polarised): 7.2 min on 16 vCPUs (AMD EPYC).", "Together these used 2.8 vCPU-hours."]}}